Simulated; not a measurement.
{"film": "amorphous InGaZnO₄ of low density (5.53 g/cm³)", "defect": "an oxygen vacancy", "method": "Plane-wave PAW DFT in VASP 6.6.1, with the potentials In_d, Ga_d_GW, Zn, O and H, at 450 eV, in a periodic amorphous cell of about 72 metal atoms, made self-consistent at the one k-point (¼, ¼, ¼). Each run begins with a rough one in PBEsol, which in a charged cell gives a BRMIX warning, as it starts from neutral atoms. Every run is a single point at a structure that r²SCAN relaxed in our DFT code, in a cell that a learned potential had quenched. A defect's structure is a minimum from a search about one site. It needn't be the lowest there, nor its charge the stable one. The cell has one defect for about 100 O, and a uniform background cancels any charge. Its O are matched to the perfect film's by the least movement, which also names any vacant site, and a distance from the defect is from the nearest of that site and its H. The O K edge is the absorption of X-rays by one O's 1s electron, in the dipole approximation, as the mean of three polarisations. The cell is made self-consistent, without spin, with a whole 1s electron or half of one taken from that O and from the cell, in the meta-GGA r²SCAN or LAK. With that density held, the empty levels are found at four special k-points. A line's energy is its level, plus the cost in total energy of the whole hole in the same functional, plus one constant for each method, which puts crystalline ZnO's highest peak at 537.6 eV, the median of seven published spectra, which span 1.1 eV. Lines are Gaussians, 1 eV wide at half height, and there are no vibrations or excitations of a second electron. Everything is for 528 to 548 eV. The edge is where the cross-section first reaches 0.25 Mb, the mean energy is weighted by it, and a peak is a maximum that stands out by 3% of the highest. An initial-state shift is the depth of r²SCAN's 1s level with no hole, less the mean in the perfect cell. For that, the levels of the half of the atoms that lie furthest from the defect are aligned with the perfect cell's. The O is the hydroxyl's, or at a vacancy the one within 4 Å whose level the vacancy changes most, up or down. It's compared with the O at the same site of the perfect film. A film's spectrum would be the mean over all its O. In, Ga and Zn count as bonded to O within 2.65, 2.35 and 2.5 Å, and to H within 2.45, 2.2 and 2.25, and H to O within 1.3.", "film's_making": "The film is modelled by 8 cubic, periodic and stoichiometric cells of 168 atoms, with no surface and no hydrogen of their own. A learned potential cooled each from a melt, at 10 K/ps from 1,900 to 700 K, in a swollen box that it then released, which left it less dense, with wider voids. r²SCAN relaxed the cells to zero pressure, though a cube keeps a shear stress of about 1 GPa, and aged them: it put a vacancy (neutral, and +2) or a proton at each O, or a hydride beside each metal atom, relaxed, undid that and relaxed again, and kept any form that was over 0.04 eV lower with no O–O or metal–metal bond. A wider search can still find lower ones. A sputtered or ALD film isn't made so, and its structure may differ.", "known_errors": "At three sites in r²SCAN with a whole hole, a 3×3×3 mesh in place of the four k-points changed the cross-section by 1% on average, and moved the edge and peaks by at most 0.1 eV, though a faint peak can come or go. No larger cell was tried, and no second code has repeated a spectrum.", "lab_check": "Six measured peaks of crystalline β-Ga₂O₃, In₂O₃ and Mg(OH)₂ were compared with our nearest ones. On the scale that we had fixed beforehand, from the highest peaks of ZnO and MgO, r²SCAN's with a whole hole were 1.0 eV off on average, or 30% of the peaks' spacing, which misses our bar of 15%. That matched different peaks of MgO, so after seeing the spectra we set the scale here on ZnO alone. On it the miss is 0.5 eV (15%) with a whole hole in either functional, which is no fresh test. Half a hole does as well on the oxides, but gives no separate first peak in the hydroxide. The heights weren't checked, and we found no measured spectrum of a film like these or of a defect.", "series": "O K edges: oxygen vacancies in amorphous InGaZnO₄ of low density (5.53 g/cm³)", "cell": {"name": "cell 3, site 93", "atoms_with_no_defect": "In24 Ga24 Zn24 O96", "side_Å": 13.13, "film's_density_g/cm³": 5.53}, "charge": "0", "metals_about_the_vacant_site_in_the_perfect_film": "In3", "atoms_within_4_Å_of_the_defect_or_described_below,_by_their_numbers_in_this_cell,_xyz_in_Å": "the vacant site: 0.00 0.00 0.00; In 8: -1.32 -1.03 -0.69; In 21: -0.89 1.74 1.19; In 7: 1.71 1.48 -0.41; O 138: -2.53 0.79 0.20; O 112: -0.08 2.68 -0.66; O 155: 1.24 2.00 1.62; O 154: 1.65 -2.24 -1.43; O 120: 2.12 0.81 -2.34; O 162: 3.28 -0.16 -0.06; O 135: -1.16 0.82 2.99; O 149: -0.58 -0.99 -3.12; Ga 42: 2.96 -2.02 -0.14; O 104: 2.17 -2.54 1.43; Zn 62: -0.49 -0.83 3.51; O 81: -1.37 -3.40 0.36; In 12: 1.60 -1.17 -3.24; Zn 58: -1.00 2.85 -2.35; In 20: 0.34 -3.54 1.53; O 128: -2.40 1.43 -2.68; O 74: -3.17 -1.84 -1.23", "about_this_form": ["In r²SCAN this form's highest filled level lies 0.3 to 0.7 eV under the conduction edge. ", "The perfect film here is a lower form of the cell, to which the search for this defect led."], "O": "atom 155", "is": "the most changed O within 4 Å", "neighbours_(and_how_many_O_each_metal_has)": "Ga at 1.87 Å (4 O), In at 2.15 Å (5 O), In at 2.19 Å (5 O)", "from_the_defect_Å": 2.86, "in_the_perfect_film": "Ga at 1.83 Å (4 O), In at 2.19 Å (6 O), In at 2.21 Å (6 O)", "moved_from_there_Å": 0.07, "initial-state_shift_in_r²SCAN_eV": -0.18, "of_which_the_change_from_the_perfect_film_eV": 0.6, "absorption_in_the_perfect_film": {"cross-section_in_Mb_at_every_0.5_eV_from_528_eV": {"r²SCAN, whole hole": "0.00 0.00 0.00 0.00 0.02 0.07 0.14 0.27 0.44 0.66 0.94 1.14 0.99 0.76 0.64 0.55 0.55 0.58 0.61 0.64 0.68 0.77 0.78 0.71 0.58 0.48 0.46 0.44 0.41 0.39 0.36 0.33 0.31 0.33 0.33 0.29 0.27 0.29 0.34 0.38 0.39", "r²SCAN, half a hole": "0.00 0.00 0.00 0.02 0.06 0.11 0.19 0.28 0.38 0.51 0.76 1.06 1.15 1.01 0.79 0.68 0.66 0.66 0.70 0.76 0.84 0.92 0.96 0.89 0.75 0.68 0.64 0.59 0.54 0.49 0.43 0.39 0.39 0.40 0.35 0.31 0.32 0.35 0.38 0.40 0.41", "LAK, whole hole": "0.00 0.00 0.00 0.01 0.02 0.07 0.17 0.31 0.49 0.69 0.93 1.04 0.94 0.81 0.65 0.52 0.52 0.55 0.57 0.60 0.65 0.73 0.73 0.67 0.56 0.49 0.47 0.44 0.42 0.39 0.35 0.31 0.29 0.30 0.30 0.27 0.26 0.29 0.33 0.36 0.38"}, "peaks_in_eV_(and_Mb)": {"r²SCAN, whole hole": "533.5 (1.14), 538.8 (0.78)", "r²SCAN, half a hole": "533.9 (1.15), 539.0 (0.96)", "LAK, whole hole": "533.4 (1.04), 538.7 (0.74)"}, "edge_eV": {"r²SCAN, whole hole": 531.45, "r²SCAN, half a hole": 531.34, "LAK, whole hole": 531.31}, "mean_energy_eV": {"r²SCAN, whole hole": 538.22, "r²SCAN, half a hole": 538.44, "LAK, whole hole": 538.14}}, "absorption_with_the_defect": {"cross-section_in_Mb_at_every_0.5_eV_from_528_eV": {"r²SCAN, whole hole": "0.00 0.00 0.00 0.00 0.01 0.09 0.23 0.41 0.68 0.88 0.89 0.84 0.72 0.62 0.65 0.65 0.57 0.55 0.56 0.58 0.60 0.64 0.68 0.62 0.55 0.51 0.50 0.50 0.49 0.46 0.44 0.39 0.35 0.33 0.32 0.32 0.29 0.28 0.32 0.41 0.45", "r²SCAN, half a hole": "0.00 0.00 0.00 0.01 0.06 0.20 0.37 0.52 0.65 0.69 0.78 0.92 0.90 0.86 0.83 0.72 0.66 0.66 0.66 0.69 0.73 0.80 0.81 0.76 0.68 0.64 0.63 0.64 0.61 0.57 0.52 0.46 0.41 0.39 0.37 0.34 0.30 0.33 0.40 0.46 0.48", "LAK, whole hole": "0.00 0.00 0.00 0.00 0.02 0.10 0.24 0.47 0.77 0.90 0.84 0.74 0.65 0.64 0.70 0.63 0.52 0.52 0.54 0.54 0.57 0.62 0.64 0.58 0.52 0.51 0.51 0.51 0.50 0.48 0.44 0.37 0.33 0.31 0.30 0.29 0.27 0.27 0.33 0.40 0.44"}, "peaks_in_eV_(and_Mb)": {"r²SCAN, whole hole": "532.7 (0.90), 535.2 (0.66), 538.9 (0.68)", "r²SCAN, half a hole": "533.6 (0.93), 538.8 (0.81)", "LAK, whole hole": "532.5 (0.90), 535.0 (0.70), 538.8 (0.65)"}, "edge_eV": {"r²SCAN, whole hole": 531.05, "r²SCAN, half a hole": 530.64, "LAK, whole hole": 531.03}, "mean_energy_eV": {"r²SCAN, whole hole": 538.28, "r²SCAN, half a hole": 538.36, "LAK, whole hole": 538.22}}, "change_from_the_perfect_film_eV": {"edge": {"r²SCAN, whole hole": -0.4, "r²SCAN, half a hole": -0.7, "LAK, whole hole": -0.28}, "mean energy": {"r²SCAN, whole hole": 0.06, "r²SCAN, half a hole": -0.08, "LAK, whole hole": 0.08}}, "run_times": ["r²SCAN ground state, with core levels and field gradients, in VASP, 2 runs (167 to 168 atoms): 567 to 728 s each on 16 vCPUs (Intel Xeon).", "r²SCAN single point with a core hole, and its absorption at that density, in VASP, 2 runs (167 to 168 atoms): 1,662 to 2,142 s each on 16 vCPUs (AMD EPYC).", "r²SCAN single point with half a core hole, and its absorption at that density, in VASP, 2 runs (167 to 168 atoms): 1,528 to 2,844 s each on 16 vCPUs (AMD EPYC).", "LAK single point with a core hole, and its absorption at that density, in VASP, 2 runs (167 to 168 atoms): 2,453 to 2,884 s each on 16 vCPUs (AMD EPYC, Intel Xeon).", "LAK ground state, with core levels and field gradients, in VASP, 2 runs (167 to 168 atoms): 881 to 1,125 s each on 16 vCPUs (AMD EPYC)."]}